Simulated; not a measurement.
{"formula": "CoPt12Cu3", "space_group": "P4/mmm", "property": "magnetic ground state among collinear orders", "method": {"name": "r²SCAN", "program": "dft", "known_error": "On metals of V to Ni other than oxides and halides in our tests, it told rightly whether a magnet has a net moment or is an antiferromagnet in 82 of 96, made strong magnets' net moments 14% too large on average, and gave moments to 13 of 22 that have no magnetic order. Its competing phases and elements may have used any of our builds. Put on one zero, their energies agreed within 0.13 meV per atom in nine of ten, but about one magnetic run in fifty ended in another state."}, "notes": ["The moments are spins alone, and a site's is that within a sphere whose radius is about 0.4 of its atom's shortest bond.", "A label such as Pt4 counts that element's sites, in the structure's order.", "The values with spin–orbit coupling rest on a further run, with no atom moved and the spins started along c. All the others leave it out.", "r²SCAN puts the magnetic metals Cr, Fe and Co too low in energy beside many of their compounds, so one that has been made can seem unstable, most of all where that element is among its competing phases.", "Plain r²SCAN's moments in the antiferromagnetic metals that we tested were about right where the measured ones are large, but 1 to 2 μB too high where those are about 2 μB or less. Plain r²SCAN also gives moments, small or large, to many metals that have no magnetic order."], "caution": "Some of these results are doubtful; see the notes after them.", "values": {"magnetic_order": "antiferromagnetic", "kind_of_order_is_decided_in_this_method": true, "net_moment_μB_per_formula_unit": 0.0, "site_moments_μB": {"Co": [2.33, -2.33], "Pt4": [0.05, -0.05, 0.0]}, "with_spin_orbit": {"sizes_of_spin_moments_μB": {"Co": 2.31}}, "without_it_on_the_same_k_points": {"sizes_of_spin_moments_μB": {"Co": 2.34}}, "list_of_orders": [{"order": "the ground state's order (spins opposed in half of the Co–Co pairs at 3.86 Å and all at 15.49 Å)", "energy_meV_per_magnetic_atom": -13.6}, {"order": "spins opposed in half of the Co–Co pairs at 3.86 Å and none at 15.49 Å", "energy_meV_per_magnetic_atom": -12.9}, {"order": "spins opposed in none of the Co–Co pairs at 3.86 Å and all at 15.49 Å", "energy_meV_per_magnetic_atom": -3.5}, {"order": "parallel spins", "energy_meV_per_magnetic_atom": 0}, {"order": "spins opposed in all of the Co–Co pairs at 3.86 Å and none at 15.49 Å", "energy_meV_per_magnetic_atom": 11.2}]}, "structure": {"cell": {"a": 3.863, "c": 15.48}, "sites": [["Co", "1a", 0, 0, 0], ["Pt", "1c", 0.5, 0.5, 0], ["Pt", "1d", 0.5, 0.5, 0.5], ["Pt", "2h", 0.5, 0.5, 0.25], ["Pt", "4i", 0, 0.5, 0.1249], ["Pt", "4i", 0, 0.5, 0.3751], ["Cu", "1b", 0, 0, 0.5], ["Cu", "2g", 0, 0, 0.2507]], "relaxed_in": "r²SCAN", "starting_structure": "a calculated one from the Alexandria database"}, "ground_state": {"method": "r²SCAN", "program": "dft", "energy_above_hull_meV_per_atom": 1}, "notes_on_the_results": {"notes": ["By their coarse meshes of k-points, the list's energies can be several meV off.", "Spins are opposed in half of the Co–Co pairs at 3.86 Å and in all at 5.46 Å. The spins form alternating (101) layers, 3.7 Å apart.", "This is the lowest state found from seven collinear starts. The list's distances and energies, per Co, are from rougher runs with fewer k-points, on the structure relaxed from parallel spins. With the two compared states relaxed and with the full k-points, this state lies 69 meV per Co below parallel spins. The list leaves out further states, from +22 up."]}}